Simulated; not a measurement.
{"material": "amorphous In₅₀Zn₅₀ oxide", "family": "amorphous oxide semiconductors", "design": {"base": "Zn", "second": "In", "second_percent": 50, "third": null, "third_percent": 0, "fourth": null, "fourth_percent": 0}, "nominal_atomic_percent": {"In": 22.22, "O": 55.56, "Zn": 22.22}, "method": "One cell of this glass, which learned potentials quenched from the melt and DFT then relaxed. One cell's values scatter about the glass's. Springs kept the hot anions from pairing. So fast a quench leaves more disorder than a real glass has, and the composition may really crystallise or unmix. VASP then calculated the cells in r²SCAN+rVV10 at one k-point, without spin. A cell counts as relaxed if no force is over 0.15 eV/Å. A learned potential proposes how the ions follow a strain or a field, and directions in which it slides are pinned. That can leave one cell's modulus a fifth too high. The moduli are Voigt's averages, an upper bound. Neighbours are counted within 1.32 times the cation's usual distance to its three nearest anions, and their means are over the cations. The mean bond length averages each kind of bond's median. The formation energy is from the elements' crystals and molecules, whose runs had their own cutoff and k-meshes, with no correction. The electrons' responses are plain r²SCAN's. The spectrum is of independent electrons on a finer mesh, with the empty bands raised by HSE06's shift. Tauc's line is fitted where α is 30,000 to 200,000 per cm, and no gap is given where it ends well below the cells' lowest transitions. The index is at 633 nm, from ε∞ in a finite field, with that spectrum's dispersion.", "check_against_measurements": {"summary": "Against measurements on dense films and bulk glasses of oxides and oxynitrides, this method's mean error, and its root-mean-square error in a change, were: density 1% low and 5% (45 cases); Young's modulus 18% low and 21% (29 cases); index 1% high and 3% (34 cases); dielectric constant κ 3% low and 37% (76 cases); Tauc gap 13% low and 23% (31 cases, and 1 with no value). Over amorphous materials of all sorts, they were 1% high and 2% for 50 bond lengths, and 1% high and 13% for 53 coordination numbers. No formation energy or thermal conductivity was compared.", "properties": {"density": {"bar": "met", "least_change_taken_as_resolved": "12%"}, "Young's modulus": {"bar": "missed, with an error in a change of 21% (23% among films), against a bar of 11% and 64% for predicting no change", "least_change_taken_as_resolved": "26%"}, "refractive index": {"bar": "missed, with an error in a change of 4.1% among films, against a bar of 3.5% and 19% for predicting no change", "least_change_taken_as_resolved": "7%"}, "dielectric constant κ": {"bar": "missed, with an error in a change of 37% (45% among films), against a bar of 15% and 90% for predicting no change", "least_change_taken_as_resolved": "57%"}, "mean bond length": {"bar": "missed, with an error in a change of 2.7% among films, against a bar of 2% and 22% for predicting no change", "least_change_taken_as_resolved": "4%"}, "mean coordination number": {"bar": "missed, with an error in a change of 13% (15% among films), against a bar of 10% and 69% for predicting no change", "least_change_taken_as_resolved": "17%"}}}, "atoms_in_the_cell": {"In": 22, "O": 55, "Zn": 22}, "density_g_per_cm3": 6.47, "mean_coordination": 4.841, "mean_bond_length_angstrom": 2.084, "formation_energy_ev_per_atom": -1.674, "failures": ["It gave no elastic constants. They came out unstable, which this method's noise can cause."], "structure_from_the_learned_potential": {"cubic_cell_side_angstrom": 10.785, "positions_angstrom": {"In": [[0.364, 9.773, 4.191], [9.286, 4.714, 0.371], [9.154, 9.654, 7.336], [10.142, 7.758, 1.769], [6.374, 0.324, 4.698], [6.074, 5.58, 5.787], [2.21, 3.08, 8.323], [8.426, 2.493, 5.751], [10.061, 2.221, 2.91], [5.866, 8.91, 7.18], [9.465, 1.995, 8.767], [3.204, 6.15, 7.119], [0.58, 7.038, 9.692], [9.029, 5.567, 7.471], [6.447, 6.712, 9.406], [5.643, 3.678, 8.545], [7.455, 9.609, 10.114], [0.552, 10.289, 9.779], [5.289, 9.956, 1.874], [3.945, 0.502, 9.782], [2.583, 8.161, 2.005], [6.908, 7.318, 1.872]], "O": [[1.663, 4.678, 7.192], [9.789, 5.826, 9.317], [6.154, 2.034, 6.101], [6.016, 5.578, 2.674], [9.432, 0.937, 6.836], [9.687, 8.906, 5.44], [4.611, 8.153, 2.728], [4.763, 7.457, 8.171], [10.566, 2.598, 4.955], [10.075, 0.133, 2.81], [2.911, 6.022, 1.734], [7.519, 5.825, 0.288], [8.529, 8.749, 1.007], [0.061, 5.941, 0.988], [7.024, 9.519, 3.347], [2.594, 9.92, 8.866], [1.173, 3.045, 2.35], [9.383, 3.549, 7.323], [9.164, 10.695, 9.37], [6.978, 5.373, 7.813], [2.291, 10.072, 3.195], [4.806, 0.651, 3.316], [3.564, 1.599, 0.786], [0.794, 7.841, 3.298], [7.895, 1.734, 3.825], [6.289, 2.967, 1.486], [4.219, 6.323, 5.072], [7.659, 8.283, 8.429], [9.082, 4.078, 2.515], [6.917, 0.209, 0.875], [2.698, 2.018, 5.527], [5.662, 10.368, 8.924], [0.897, 8.535, 0.449], [7.531, 4.369, 4.932], [9.202, 2.699, 10.756], [0.902, 0.828, 0.463], [5.969, 8.177, 0.139], [5.026, 5.056, 10.036], [2.02, 7.597, 6.288], [1.416, 5.065, 4.225], [7.098, 2.257, 9.017], [2.575, 6.758, 9.35], [4.085, 2.195, 8.562], [6.596, 7.594, 5.586], [8.624, 7.062, 3.14], [1.422, 10.464, 5.826], [4.647, 9.83, 5.605], [4.589, 4.433, 6.901], [7.236, 10.334, 6.516], [0.793, 1.56, 8.372], [0.1, 8.743, 8.378], [4.145, 3.562, 3.682], [9.961, 5.889, 5.657], [3.621, 9.61, 0.555], [1.932, 3.999, 10.173]], "Zn": [[7.357, 1.995, 0.205], [3.156, 5.384, 10.647], [7.167, 3.539, 3.132], [9.005, 5.387, 4.013], [2.303, 0.235, 1.586], [4.613, 2.295, 2.277], [4.438, 2.887, 5.605], [0.402, 4.25, 5.806], [3.669, 8.385, 9.647], [0.865, 6.82, 5.013], [1.698, 2.562, 0.533], [2.194, 3.191, 4.05], [6.409, 0.951, 7.722], [1.199, 5.09, 2.307], [3.18, 0.169, 4.841], [4.122, 5.507, 3.266], [4.73, 8.15, 4.642], [0.591, 1.34, 6.352], [1.758, 9.192, 7.237], [8.09, 8.32, 4.606], [8.348, 10.417, 2.194], [5.939, 4.749, 0.919]]}}, "structure_relaxed_by_dft": {"cubic_cell_side_angstrom": 10.753, "positions_angstrom": {"In": [[0.38, 9.736, 4.182], [9.245, 4.702, 0.374], [9.141, 9.631, 7.314], [10.108, 7.745, 1.768], [6.367, 0.328, 4.682], [6.051, 5.555, 5.761], [2.228, 3.06, 8.249], [8.414, 2.49, 5.723], [10.024, 2.202, 2.861], [5.86, 8.883, 7.161], [9.452, 2.008, 8.745], [3.196, 6.146, 7.107], [0.574, 7.008, 9.67], [8.993, 5.582, 7.442], [6.425, 6.682, 9.38], [5.649, 3.661, 8.508], [7.439, 9.572, 10.084], [0.55, 10.257, 9.758], [5.258, 9.936, 1.876], [3.944, 0.5, 9.755], [2.574, 8.134, 1.99], [6.86, 7.294, 1.887]], "O": [[1.66, 4.678, 7.159], [9.741, 5.808, 9.296], [6.152, 2.041, 6.092], [5.999, 5.534, 2.695], [9.407, 0.947, 6.817], [9.664, 8.888, 5.418], [4.602, 8.113, 2.719], [4.756, 7.431, 8.145], [10.529, 2.589, 4.907], [10.043, 0.116, 2.81], [2.91, 5.998, 1.712], [7.476, 5.804, 0.299], [8.495, 8.718, 0.993], [0.06, 5.927, 0.979], [6.982, 9.478, 3.33], [2.587, 9.902, 8.854], [1.179, 3.017, 2.338], [9.395, 3.566, 7.289], [9.138, 10.668, 9.345], [6.954, 5.341, 7.789], [2.294, 10.043, 3.192], [4.776, 0.655, 3.33], [3.539, 1.604, 0.776], [0.803, 7.81, 3.28], [7.862, 1.721, 3.793], [6.256, 2.953, 1.472], [4.194, 6.299, 5.066], [7.654, 8.237, 8.398], [9.053, 4.061, 2.503], [6.881, 0.201, 0.873], [2.669, 2.031, 5.567], [5.661, 10.333, 8.903], [0.902, 8.512, 0.45], [7.522, 4.356, 4.929], [9.205, 2.678, 10.752], [0.864, 0.833, 0.481], [5.928, 8.147, 0.138], [5.002, 5.034, 9.991], [2.046, 7.604, 6.242], [1.41, 5.045, 4.206], [7.118, 2.263, 8.989], [2.564, 6.74, 9.3], [4.099, 2.184, 8.541], [6.577, 7.562, 5.576], [8.593, 7.034, 3.122], [1.423, 10.441, 5.811], [4.642, 9.807, 5.605], [4.562, 4.419, 6.893], [7.231, 10.301, 6.488], [0.8, 1.548, 8.359], [0.1, 8.708, 8.349], [4.124, 3.544, 3.69], [9.936, 5.9, 5.64], [3.598, 9.586, 0.56], [1.9, 3.991, 10.093]], "Zn": [[7.347, 1.982, 0.213], [3.14, 5.353, 10.6], [7.122, 3.556, 3.12], [9.002, 5.366, 3.995], [2.28, 0.257, 1.596], [4.584, 2.296, 2.271], [4.429, 2.885, 5.598], [0.372, 4.23, 5.807], [3.672, 8.355, 9.63], [0.881, 6.791, 4.998], [1.668, 2.565, 0.497], [2.166, 3.178, 4.063], [6.413, 0.947, 7.706], [1.196, 5.061, 2.285], [3.183, 0.18, 4.841], [4.086, 5.489, 3.266], [4.69, 8.127, 4.636], [0.6, 1.349, 6.325], [1.771, 9.178, 7.224], [8.072, 8.278, 4.595], [8.318, 10.384, 2.189], [5.879, 4.735, 0.92]]}}, "run_times": ["melt and quench on the learned potential PET-MAD-S 1.6 (with VASP's single points, to correct its pressure), 6 runs (99 atoms): 1,828 to 5,951 s each on 16 vCPUs (AMD EPYC, Intel Xeon).", "r²SCAN+rVV10 relaxation in VASP, 6 runs (99 atoms): 736 to 3,564 s each on 16 vCPUs (AMD EPYC, Intel Xeon).", "r²SCAN response to a field in VASP, 4 runs (99 atoms): 2,212 to 4,631 s each on 16 vCPUs (AMD EPYC, Intel Xeon).", "r²SCAN response to a field in VASP (again, by damped steps, as the Born charges had missed their sum rule) (99 atoms): 7,559 s on 16 vCPUs (AMD EPYC).", "r²SCAN+rVV10 force constants in VASP, 4 runs (99 atoms): 1,442 to 2,506 s each on 16 vCPUs (AMD EPYC, Intel Xeon).", "r²SCAN+rVV10 elastic constants in VASP, 5 runs (99 atoms): 2,364 to 4,669 s each on 16 vCPUs (AMD EPYC).", "HSE06 levels in VASP, 4 runs (99 atoms): 217 to 400 s each on 16 vCPUs (AMD EPYC, Intel Xeon).", "r²SCAN optical spectrum in VASP, 4 runs (99 atoms): 1,477 to 2,741 s each on 16 vCPUs (AMD EPYC, Intel Xeon).", "r²SCAN+rVV10 elastic constants in VASP, with no result: 3,139 s on 16 vCPUs (AMD EPYC)."]}